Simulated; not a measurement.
{"formula": "K3Nb(O2)4", "space_group": "I-42m", "property": "refractive index and optical absorption", "method": {"name": "r²SCAN by independent particles, moved to HSE06's gap, without excitons, local fields, phonons or spin–orbit coupling", "program": "dft", "known_error": "In our tests on 54 crystals with direct gaps over 1.2 eV, it missed the refractive index measured below the gap by 3% on average, while Abbe numbers were about a quarter too high, and absorption near the edge was often only half the measured."}, "notes": ["The onsets share the error of HSE06's gap. In our tests on 35 oxides of early transition metals to which it gave over 4 eV, HSE06's gap was always wider than the measured one, mostly an edge of absorption, by 1.0 eV on average.", "Coordinates of k are in the reciprocal axes of the conventional cell.", "The remaining notes are on the crystal's structure and ground state.", "In a wide-gap oxide of Ti, V, Nb, Ta, Mo or W, the gap in r²SCAN is typically 0 to 15% below the measured edge of absorption, by our tests."], "structure": {"cell": {"a": 6.814, "c": 7.749}, "sites": [["K", "2a", 0, 0, 0], ["K", "4d", 0, 0.5, 0.25], ["Nb", "2b", 0, 0, 0.5], ["O", "8i", 0.1402, 0.1402, 0.309], ["O", "8i", 0.2127, 0.2127, 0.478]], "relaxed_in": "r²SCAN", "starting_structure": "a calculated one from the Materials Project"}, "values": {"refractive_index_at_long_wavelengths": 1.7, "electronic_permittivity": 2.9, "refractive_index_at_589_nm": 1.72, "refractive_index_at_589_nm_by_polarisation": {"across c": 1.69, "along c": 1.78}, "birefringence_at_long_wavelengths": 0.089, "birefringence_at_589_nm": 0.091, "abbe_number": 45, "onset_of_direct_absorption_at_1_per_μm_eV": 4.84, "onset_above_band_gap_eV": 0.22, "onset_of_direct_absorption_at_10_per_μm_eV": 5.18, "direct_absorption_at_589_nm_per_μm": 0, "efficiency_of_an_ideal_solar_cell_0.5_μm_thick_by_direct_absorption_percent": 0.0}, "ground_state": {"method": "r²SCAN", "program": "dft", "energy_above_hull_meV_per_atom": 95, "magnetic_order": "none"}, "notes_on_the_results": {"notes": ["Every transition is moved up by 1.33 eV, which makes the least direct gap 4.77 eV, as in HSE06. The band gap in HSE06 is 4.63 eV, and without phonons nothing is absorbed between the two.", "The transition across r²SCAN's least direct gap, at the zone-boundary point k = (0, 0, 1), is weak: its Kane energy 2|p|²/m is 0.07 eV, as a mean over polarisations (0.00 across c and 0.22 along c). No transition at that point up to 3.0 eV higher has a mean Kane energy of 1 eV.", "Some polarisation reaches 1 per μm at 4.78 eV, and at 4.94 eV all of them do, a spread of 0.16 eV. By axis, it is first reached at 4.94 eV across c and 4.78 eV along c.", "Up to 12 eV, the mean ε₂, smoothed, has 7 peaks, of which the lowest in energy and the most prominent are 0.60 at 5.2 eV, 5.6 at 9.1 eV, 4.5 at 10.7 eV and 6.5 at 11.4 eV."]}, "run_times": {"this_property": ["HSE06 single point with band energies (12 atoms, 3×3×3 k-mesh, bands at 4 k-points): 10 s on 16 vCPUs (AMD EPYC).", "r²SCAN single point with independent-particle optics, 2 runs (12 atoms, 5×5×5 k-mesh): 8 s (1 k-point for the optics, 25 empty bands) and 2.2 min (44 empty bands) on 4 vCPUs (AMD EPYC).", "Together these used 12 vCPU-minutes."]}}